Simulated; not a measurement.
{"material": "amorphous Hf₀.₉Si₀.₁O₁.₇₁N₀.₁₉ on GaN", "family": "amorphous insulators on GaN and silicon carbide", "design": {"channel": "GaN", "host": "Hf", "guest": "Si", "share": 0.1, "nitrogen": 0.1}, "what": "one cell of amorphous Hf₀.₉Si₀.₁O₁.₇₁N₀.₁₉", "formula": "Hf32N6O61Si3", "method": "Quenched from the melt with the learned potential PET-MAD, which also gave the vibrations, and relaxed with its cell in r²SCAN (our DFT code). The gap with vibrations is from one snapshot, so its difference from the gap at rest is noisy. A gap is at Γ. It passes over one filled level for every 20 anions, and up to as many empty ones that are spread over fewer than ten atoms. The optical permittivity is from r²SCAN in VASP.", "check_against_measurements": {"summary": "Barriers for holes were compared with 18 photoemission values from three groups, mostly of simple oxides on GaN. A change of insulator within one group's values was 0.63 eV off, against 1.03 eV for predicting no change, but among the metal oxides alone it was hardly better than predicting no change. Barriers for electrons failed the same check (1.6 eV off, no better than no change), and oxynitrides, the interface's own dipole and the other properties are unchecked.", "properties": {"barrier for holes": {"bar": "missed, with an error in a change of 0.63 eV, where 0.5 was allowed and predicting no change gives 1.03", "least_change_taken_as_resolved": "0.65 eV"}}, "failed": {"barrier for electrons": "an error in a change of 1.63 eV, against a bar of 0.50 and 1.60 for predicting no change"}}, "known_limit": "Against 12 measured cases on GaN and SiC, ten of this method's conduction edges were within about 0.8 eV, as often high as low. MgO's was about 3 eV too low, and that of an oxide of Al and Ti 1.5 eV too high. So a change in the barrier for electrons between insulators was no better than predicting none.", "caveats": ["By our own rule, a cell is partly crystallised if its cations' strongest Bragg peak is over half a perfect crystal's. Glassy ones have 0.15 to 0.4 of it, and some lie between.", "The hybrid's gaps of these glasses can miss those of real films by about 2 eV either way. Silica's is 9.9 eV against a measured 8.9 (Afanas'ev and Stesmans, 2000), and MgO's barriers on GaN are 2.3 eV for holes and 0.1 for electrons, against a measured 1.2 and 2.8 (Supardan and colleagues, 2019)."], "quench_ps": 13.8, "partly_crystallised": false, "density_g_cm3": 8.426, "optical_permittivity_zz": 4.206, "gap_ev": {"r2scan": 4.199, "hse06": 5.165, "dielectric_dependent_pbe0": 5.812, "dielectric_dependent_pbe0_with_vibrations": 5.614}, "cations": {"Hf": {"anions_around": 6.312, "median_bond_angstrom": 2.11}, "Si": {"anions_around": 4.0, "median_bond_angstrom": 1.669}}, "largest_force_left_ev_angstrom": 0.045, "structure_from_learned_potential": {"lattice_angstrom": [[11.02, 0.0, 0.0], [0.0, 11.02, 0.0], [0.0, 0.0, 11.02]], "sites_fractional": [["Hf", 0.1939, 0.9284, 0.0802], ["Hf", 0.5366, 0.0665, 0.2195], ["O", 0.1405, 0.0382, 0.9437], ["O", 0.5982, 0.9439, 0.613], ["Hf", 0.1881, 0.3564, 0.7307], ["O", 0.9415, 0.256, 0.6988], ["O", 0.8272, 0.115, 0.8457], ["Hf", 0.0056, 0.1467, 0.88], ["O", 0.1216, 0.6205, 0.9446], ["O", 0.9468, 0.2466, 0.4259], ["Hf", 0.884, 0.664, 0.4058], ["N", 0.7984, 0.7832, 0.5386], ["O", 0.7261, 0.1087, 0.1997], ["Hf", 0.729, 0.1179, 0.0091], ["Hf", 0.4497, 0.5339, 0.7943], ["Hf", 0.0023, 0.1375, 0.5582], ["Si", 0.0864, 0.6493, 0.8031], ["O", 0.3216, 0.8881, 0.9386], ["O", 0.848, 0.0231, 0.5972], ["O", 0.5441, 0.4447, 0.6524], ["Hf", 0.0859, 0.9023, 0.3971], ["O", 0.2861, 0.7678, 0.1479], ["O", 0.8668, 0.6719, 0.9956], ["O", 0.0015, 0.9473, 0.809], ["O", 0.9512, 0.7117, 0.787], ["O", 0.1489, 0.549, 0.1737], ["O", 0.0364, 0.8315, 0.0486], ["N", 0.9318, 0.0085, 0.3647], ["Hf", 0.4324, 0.0581, 0.9523], ["O", 0.467, 0.6662, 0.9157], ["Hf", 0.832, 0.4895, 0.9479], ["Hf", 0.518, 0.2845, 0.5737], ["N", 0.6924, 0.5251, 0.0579], ["Hf", 0.8862, 0.8431, 0.933], ["Hf", 0.1737, 0.446, 0.0084], ["O", 0.1127, 0.3055, 0.8938], ["O", 0.3222, 0.9373, 0.6142], ["O", 0.2598, 0.3229, 0.3573], ["N", 0.1769, 0.7555, 0.7351], ["Hf", 0.9439, 0.8462, 0.6557], ["Hf", 0.4478, 0.768, 0.0594], ["O", 0.5959, 0.0567, 0.8622], ["O", 0.3114, 0.3894, 0.1079], ["O", 0.0888, 0.2347, 0.2397], ["Hf", 0.1912, 0.6538, 0.5738], ["O", 0.511, 0.9357, 0.0789], ["O", 0.5168, 0.4128, 0.9117], ["O", 0.6689, 0.2136, 0.6291], ["O", 0.0423, 0.7465, 0.2883], ["O", 0.879, 0.5869, 0.2362], ["Hf", 0.4516, 0.9342, 0.4765], ["O", 0.8175, 0.4906, 0.7675], ["Hf", 0.005, 0.6533, 0.1176], ["Hf", 0.9276, 0.43, 0.6445], ["O", 0.021, 0.7383, 0.5184], ["O", 0.8328, 0.3338, 0.2442], ["Hf", 0.0856, 0.3712, 0.3832], ["O", 0.542, 0.6598, 0.6715], ["O", 0.7724, 0.8644, 0.7764], ["Hf", 0.6633, 0.7856, 0.6582], ["O", 0.4331, 0.2041, 0.2753], ["O", 0.5465, 0.7205, 0.2017], ["O", 0.9839, 0.4611, 0.0387], ["O", 0.9119, 0.4988, 0.4777], ["O", 0.9254, 0.1529, 0.0515], ["O", 0.5328, 0.763, 0.4425], ["O", 0.7495, 0.8011, 0.311], ["Hf", 0.7066, 0.068, 0.7197], ["Hf", 0.29, 0.1177, 0.6102], ["Hf", 0.5066, 0.5604, 0.5035], ["O", 0.3435, 0.5624, 0.6046], ["O", 0.2468, 0.776, 0.4363], ["O", 0.7267, 0.3128, 0.9743], ["O", 0.3113, 0.0815, 0.1031], ["O", 0.391, 0.5623, 0.3375], ["N", 0.0841, 0.5227, 0.7061], ["O", 0.3466, 0.29, 0.6595], ["O", 0.5461, 0.1629, 0.0556], ["O", 0.3846, 0.9844, 0.3196], ["O", 0.3415, 0.078, 0.7952], ["Hf", 0.9087, 0.1718, 0.2419], ["Hf", 0.2059, 0.9369, 0.7887], ["Hf", 0.7289, 0.4743, 0.2346], ["Si", 0.6106, 0.3978, 0.0218], ["O", 0.2836, 0.4647, 0.8468], ["O", 0.6089, 0.0021, 0.3807], ["O", 0.1329, 0.1384, 0.7125], ["O", 0.1806, 0.1025, 0.455], ["N", 0.6712, 0.5845, 0.382], ["O", 0.0713, 0.9544, 0.5785], ["Hf", 0.7735, 0.9455, 0.4293], ["Hf", 0.2394, 0.6548, 0.2959], ["O", 0.4468, 0.1205, 0.5204], ["O", 0.1108, 0.3303, 0.5589], ["Hf", 0.4068, 0.3861, 0.2608], ["O", 0.149, 0.5465, 0.4195], ["Hf", 0.2539, 0.1414, 0.2789], ["Si", 0.6241, 0.7205, 0.3254], ["O", 0.5679, 0.3777, 0.1666], ["O", 0.7748, 0.9405, 0.0208], ["O", 0.1523, 0.9818, 0.2467], ["O", 0.5182, 0.3868, 0.4267]]}, "structure_after_r2scan": {"lattice_angstrom": [[11.077, 0.038, -0.114], [0.038, 11.332, -0.041], [-0.114, -0.041, 10.765]], "sites_fractional": [["Hf", 0.189, 0.936, 0.0652], ["Hf", 0.5498, 0.0557, 0.2237], ["O", 0.1271, 0.0405, 0.9319], ["O", 0.5776, 0.9447, 0.6357], ["Hf", 0.2252, 0.406, 0.7314], ["O", 0.9448, 0.2418, 0.6915], ["O", 0.838, 0.1094, 0.8431], ["Hf", 0.0125, 0.1658, 0.8671], ["O", 0.1051, 0.6174, 0.9396], ["O", 0.9624, 0.2611, 0.4388], ["Hf", 0.867, 0.6514, 0.416], ["N", 0.7891, 0.8014, 0.5037], ["O", 0.7398, 0.084, 0.2125], ["Hf", 0.7403, 0.1141, 0.0101], ["Hf", 0.4649, 0.5401, 0.7957], ["Hf", 0.9963, 0.1175, 0.5479], ["Si", 0.0789, 0.6495, 0.794], ["O", 0.3243, 0.8964, 0.9224], ["O", 0.8393, 0.02, 0.5804], ["O", 0.5546, 0.4452, 0.6512], ["Hf", 0.0724, 0.8967, 0.3748], ["O", 0.2827, 0.785, 0.1248], ["O", 0.8679, 0.6669, 0.002], ["O", 0.9998, 0.9186, 0.8001], ["O", 0.9397, 0.7008, 0.7771], ["O", 0.1683, 0.5891, 0.1749], ["O", 0.0361, 0.8287, 0.0519], ["N", 0.9414, 0.0285, 0.3585], ["Hf", 0.4372, 0.0624, 0.9485], ["O", 0.4919, 0.6774, 0.9063], ["Hf", 0.8453, 0.4863, 0.9677], ["Hf", 0.5278, 0.2843, 0.577], ["N", 0.6986, 0.5152, 0.0689], ["Hf", 0.8901, 0.8334, 0.9258], ["Hf", 0.1756, 0.4579, 0.0163], ["O", 0.1257, 0.325, 0.8796], ["O", 0.306, 0.9558, 0.6118], ["O", 0.2944, 0.2998, 0.3822], ["N", 0.1695, 0.7502, 0.7237], ["Hf", 0.9356, 0.8339, 0.6428], ["Hf", 0.4402, 0.7851, 0.035], ["O", 0.6027, 0.0606, 0.8632], ["O", 0.3029, 0.3994, 0.132], ["O", 0.1057, 0.233, 0.2446], ["Hf", 0.18, 0.6388, 0.5587], ["O", 0.5176, 0.9337, 0.0748], ["O", 0.5258, 0.4153, 0.9097], ["O", 0.6689, 0.2082, 0.6409], ["O", 0.98, 0.7654, 0.2913], ["O", 0.8742, 0.5722, 0.2467], ["Hf", 0.4478, 0.9597, 0.495], ["O", 0.8397, 0.4618, 0.7872], ["Hf", 0.0005, 0.6591, 0.1337], ["Hf", 0.9328, 0.4152, 0.6479], ["O", 0.0076, 0.7076, 0.5252], ["O", 0.8165, 0.323, 0.2517], ["Hf", 0.1231, 0.341, 0.4061], ["O", 0.5513, 0.6557, 0.6618], ["O", 0.7699, 0.8554, 0.7581], ["Hf", 0.6545, 0.7908, 0.6303], ["O", 0.4437, 0.1937, 0.2666], ["O", 0.482, 0.7132, 0.2136], ["O", 0.9965, 0.4618, 0.0658], ["O", 0.8549, 0.5026, 0.5097], ["O", 0.9296, 0.1673, 0.0523], ["O", 0.5165, 0.7816, 0.4506], ["O", 0.6764, 0.8411, 0.2738], ["Hf", 0.7126, 0.0596, 0.7183], ["Hf", 0.2773, 0.1515, 0.6263], ["Hf", 0.5206, 0.5511, 0.5015], ["O", 0.332, 0.5435, 0.6321], ["O", 0.2257, 0.7564, 0.4109], ["O", 0.7309, 0.3063, 0.9784], ["O", 0.3116, 0.0785, 0.0962], ["O", 0.39, 0.5422, 0.3606], ["N", 0.0842, 0.5255, 0.696], ["O", 0.3709, 0.3025, 0.6806], ["O", 0.5587, 0.1529, 0.0636], ["O", 0.3931, 0.9823, 0.3199], ["O", 0.3342, 0.0976, 0.8], ["Hf", 0.9235, 0.1844, 0.2429], ["Hf", 0.1937, 0.9313, 0.7641], ["Hf", 0.7221, 0.4676, 0.2502], ["Si", 0.6196, 0.393, 0.022], ["O", 0.3004, 0.4937, 0.8767], ["O", 0.6109, 0.0347, 0.4093], ["O", 0.1146, 0.0982, 0.7059], ["O", 0.1761, 0.1105, 0.4565], ["N", 0.6559, 0.6093, 0.3751], ["O", 0.0616, 0.9322, 0.558], ["Hf", 0.7717, 0.9596, 0.3882], ["Hf", 0.2966, 0.6707, 0.2708], ["O", 0.4312, 0.1357, 0.5285], ["O", 0.1504, 0.3044, 0.5915], ["Hf", 0.419, 0.371, 0.2692], ["O", 0.1293, 0.5125, 0.4304], ["Hf", 0.2688, 0.1288, 0.2832], ["Si", 0.5899, 0.7378, 0.3219], ["O", 0.5673, 0.373, 0.164], ["O", 0.7865, 0.9417, 0.0094], ["O", 0.1594, 0.9785, 0.242], ["O", 0.5524, 0.3833, 0.4217]]}, "run_times": ["r²SCAN and HSE06 on the channel's crystal in our DFT code (4 atoms): 11 s on 16 vCPUs (Intel Xeon).", "melt, quench and vibrations of the glass with PET-MAD, 6 runs (102 atoms): 1,376 to 2,090 s each on 4 vCPUs (AMD EPYC).", "r²SCAN relaxation of the glass in our DFT code, 6 runs (102 atoms): 232 to 1,057 s each on 16 vCPUs (Intel Xeon).", "levels of the glass in our DFT code, once with HSE06 and twice with dielectric-dependent PBE0, 6 runs (102 atoms): 679 to 947 s each on 16 vCPUs (Intel Xeon).", "melt and quench of the insulator on the channel with PET-MAD, 10 runs (284 atoms): 782 to 2,667 s each on 16 vCPUs (AMD EPYC, Intel Xeon).", "r²SCAN relaxation of the stack in our DFT code, 10 runs (374 atoms): 452 to 1,276 s each on 16 vCPUs (Intel Xeon)."]}